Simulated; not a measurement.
{"material": "amorphous Zn₀.₉Ta₀.₁O₀.₇N₀.₃ on GaN", "family": "amorphous insulators on GaN and silicon carbide", "design": {"channel": "GaN", "host": "Zn", "guest": "Ta", "share": 0.1, "nitrogen": 0.3}, "what": "one cell of amorphous Zn₀.₉Ta₀.₁O₀.₇N₀.₃", "formula": "Ta7Zn63N21O49", "method": "Quenched from the melt with the learned potential PET-MAD, which also gave the vibrations, and relaxed with its cell in r²SCAN (our DFT code). The gap with vibrations is from one snapshot, so its difference from the gap at rest is noisy. A gap is at Γ. It passes over one filled level for every 20 anions, and up to as many empty ones that are spread over fewer than ten atoms. The optical permittivity is from r²SCAN in VASP.", "check_against_measurements": {"summary": "Barriers for holes were compared with 18 photoemission values from three groups, mostly of simple oxides on GaN. A change of insulator within one group's values was 0.63 eV off, against 1.03 eV for predicting no change, but among the metal oxides alone it was hardly better than predicting no change. Barriers for electrons failed the same check (1.6 eV off, no better than no change), and oxynitrides, the interface's own dipole and the other properties are unchecked.", "properties": {"barrier for holes": {"bar": "missed, with an error in a change of 0.63 eV, where 0.5 was allowed and predicting no change gives 1.03", "least_change_taken_as_resolved": "0.65 eV"}}, "failed": {"barrier for electrons": "an error in a change of 1.63 eV, against a bar of 0.50 and 1.60 for predicting no change"}}, "known_limit": "Against 12 measured cases on GaN and SiC, ten of this method's conduction edges were within about 0.8 eV, as often high as low. MgO's was about 3 eV too low, and that of an oxide of Al and Ti 1.5 eV too high. So a change in the barrier for electrons between insulators was no better than predicting none.", "caveats": ["By our own rule, a cell is partly crystallised if its cations' strongest Bragg peak is over half a perfect crystal's. Glassy ones have 0.15 to 0.4 of it, and some lie between.", "The hybrid's gaps of these glasses can miss those of real films by about 2 eV either way. Silica's is 9.9 eV against a measured 8.9 (Afanas'ev and Stesmans, 2000), and MgO's barriers on GaN are 2.3 eV for holes and 0.1 for electrons, against a measured 1.2 and 2.8 (Supardan and colleagues, 2019)."], "quench_ps": 15.0, "partly_crystallised": false, "density_g_cm3": 5.714, "optical_permittivity_zz": 4.713, "gap_ev": {"r2scan": 1.337, "hse06": 2.324, "dielectric_dependent_pbe0": 2.731, "dielectric_dependent_pbe0_with_vibrations": 2.594}, "cations": {"Ta": {"anions_around": 4.714, "median_bond_angstrom": 1.939}, "Zn": {"anions_around": 3.651, "median_bond_angstrom": 1.986}}, "largest_force_left_ev_angstrom": 0.056, "structure_from_learned_potential": {"lattice_angstrom": [[12.348, 0.0, 0.0], [0.0, 12.348, 0.0], [0.0, 0.0, 12.348]], "sites_fractional": [["N", 0.2042, 0.4359, 0.5721], ["O", 0.8449, 0.8256, 0.9905], ["Zn", 0.2795, 0.4419, 0.7112], ["Zn", 0.6644, 0.0013, 0.3762], ["O", 0.0781, 0.4815, 0.172], ["Zn", 0.6014, 0.4174, 0.587], ["O", 0.5122, 0.8007, 0.1104], ["O", 0.376, 0.0873, 0.6296], ["O", 0.0292, 0.1928, 0.9555], ["O", 0.9424, 0.2155, 0.2207], ["Zn", 0.6985, 0.4017, 0.3554], ["O", 0.1869, 0.1042, 0.8027], ["O", 0.483, 0.005, 0.0165], ["Zn", 0.2833, 0.995, 0.7315], ["Zn", 0.0991, 0.5603, 0.8418], ["Zn", 0.4835, 0.0076, 0.5336], ["Zn", 0.6126, 0.576, 0.9122], ["O", 0.6011, 0.5072, 0.7634], ["Zn", 0.1261, 0.739, 0.3228], ["N", 0.2234, 0.6483, 0.2284], ["Zn", 0.8542, 0.149, 0.4369], ["Zn", 0.44, 0.1614, 0.3739], ["O", 0.5397, 0.1439, 0.8299], ["Zn", 0.52, 0.6124, 0.6575], ["N", 0.7191, 0.7143, 0.1797], ["Zn", 0.4863, 0.4059, 0.7881], ["Zn", 0.0436, 0.0671, 0.8469], ["N", 0.5659, 0.0981, 0.4434], ["Zn", 0.8553, 0.3834, 0.5113], ["O", 0.4244, 0.7019, 0.7483], ["Zn", 0.8451, 0.2309, 0.688], ["Zn", 0.4741, 0.8455, 0.6991], ["O", 0.6862, 0.9957, 0.9413], ["N", 0.3227, 0.4428, 0.1114], ["Zn", 0.2512, 0.0603, 0.5248], ["O", 0.8224, 0.884, 0.7758], ["Ta", 0.2254, 0.4782, 0.2308], ["O", 0.4681, 0.4975, 0.568], ["O", 0.6518, 0.7218, 0.8946], ["Zn", 0.9894, 0.8855, 0.0835], ["N", 0.2603, 0.5413, 0.8375], ["Zn", 0.4022, 0.251, 0.909], ["Zn", 0.4342, 0.2371, 0.6234], ["O", 0.7264, 0.4801, 0.5225], ["Zn", 0.8041, 0.0025, 0.1948], ["O", 0.6344, 0.7163, 0.6151], ["Zn", 0.2458, 0.2158, 0.709], ["O", 0.2917, 0.0705, 0.3734], ["N", 0.362, 0.312, 0.7577], ["Zn", 0.8117, 0.9945, 0.6734], ["Zn", 0.6655, 0.1775, 0.5341], ["Zn", 0.9754, 0.9781, 0.3464], ["Zn", 0.5595, 0.7717, 0.4722], ["Zn", 0.2995, 0.2787, 0.1715], ["Zn", 0.2393, 0.5674, 0.4997], ["O", 0.819, 0.0277, 0.3492], ["Zn", 0.2384, 0.3154, 0.4562], ["N", 0.9707, 0.6757, 0.3105], ["Zn", 0.0347, 0.1966, 0.545], ["Zn", 0.5381, 0.5598, 0.295], ["Ta", 0.353, 0.6581, 0.8757], ["N", 0.2247, 0.7129, 0.4603], ["Ta", 0.0468, 0.4441, 0.5952], ["O", 0.8663, 0.0435, 0.0541], ["O", 0.0236, 0.5416, 0.7064], ["Zn", 0.1796, 0.1936, 0.9558], ["O", 0.4281, 0.1881, 0.2192], ["O", 0.8956, 0.5839, 0.057], ["N", 0.1176, 0.8995, 0.3571], ["Zn", 0.6455, 0.2531, 0.7949], ["Zn", 0.128, 0.8144, 0.9178], ["Zn", 0.6136, 0.0715, 0.0944], ["Ta", 0.8364, 0.9658, 0.9175], ["O", 0.8864, 0.0855, 0.8266], ["N", 0.8017, 0.4589, 0.2538], ["Zn", 0.7035, 0.7742, 0.7585], ["Zn", 0.3447, 0.6792, 0.3303], ["O", 0.5885, 0.2755, 0.6448], ["Zn", 0.9535, 0.6937, 0.7083], ["O", 0.6483, 0.9592, 0.1976], ["Zn", 0.9875, 0.1388, 0.0976], ["Zn", 0.7005, 0.7598, 0.03], ["Zn", 0.2271, 0.7126, 0.0943], ["Zn", 0.1121, 0.8375, 0.5181], ["O", 0.984, 0.7657, 0.5746], ["N", 0.4558, 0.8595, 0.5484], ["O", 0.5272, 0.3484, 0.9337], ["O", 0.6443, 0.2216, 0.1127], ["Zn", 0.9233, 0.518, 0.3221], ["Zn", 0.318, 0.811, 0.5272], ["Ta", 0.5374, 0.9999, 0.8654], ["Zn", 0.2324, 0.4525, 0.9826], ["O", 0.0234, 0.9358, 0.9327], ["N", 0.9708, 0.5004, 0.4735], ["O", 0.9195, 0.895, 0.2168], ["Zn", 0.6843, 0.3421, 0.015], ["Zn", 0.9721, 0.4437, 0.0409], ["Zn", 0.5494, 0.2905, 0.213], ["O", 0.2107, 0.928, 0.6038], ["Ta", 0.6005, 0.7991, 0.2342], ["O", 0.0347, 0.7074, 0.8439], ["Zn", 0.44, 0.4202, 0.4274], ["N", 0.5485, 0.4115, 0.3094], ["O", 0.017, 0.1266, 0.4117], ["Zn", 0.8936, 0.2614, 0.9066], ["Zn", 0.0186, 0.631, 0.1633], ["O", 0.1172, 0.0835, 0.1921], ["O", 0.7652, 0.2808, 0.4362], ["N", 0.7846, 0.3207, 0.8056], ["N", 0.3088, 0.2072, 0.0247], ["O", 0.812, 0.6195, 0.7351], ["Zn", 0.3884, 0.8626, 0.0461], ["N", 0.8034, 0.1162, 0.5912], ["Zn", 0.7547, 0.5558, 0.1403], ["O", 0.4555, 0.5896, 0.9596], ["O", 0.3925, 0.278, 0.4745], ["Zn", 0.9322, 0.6956, 0.9598], ["Zn", 0.3731, 0.0869, 0.1014], ["N", 0.1992, 0.3266, 0.2973], ["N", 0.9665, 0.3122, 0.6204], ["O", 0.6054, 0.9155, 0.757], ["Zn", 0.8502, 0.3282, 0.1952], ["Zn", 0.7748, 0.473, 0.7751], ["Zn", 0.9744, 0.6604, 0.4675], ["N", 0.5023, 0.7015, 0.3267], ["O", 0.1868, 0.1985, 0.5656], ["O", 0.3171, 0.5072, 0.363], ["O", 0.6378, 0.4937, 0.0469], ["O", 0.6625, 0.8443, 0.376], ["O", 0.0671, 0.7487, 0.0651], ["O", 0.8482, 0.3418, 0.0341], ["N", 0.2801, 0.7734, 0.9609], ["Zn", 0.8518, 0.7575, 0.2541], ["O", 0.0865, 0.4381, 0.9385], ["Zn", 0.743, 0.6107, 0.5946], ["Zn", 0.4733, 0.4554, 0.0498], ["Ta", 0.2077, 0.9938, 0.2725], ["O", 0.401, 0.9409, 0.8201], ["Zn", 0.0764, 0.2295, 0.2965], ["O", 0.3064, 0.9449, 0.1642]]}, "structure_after_r2scan": {"lattice_angstrom": [[12.125, -0.03, 0.186], [-0.03, 12.494, -0.104], [0.186, -0.104, 12.402]], "sites_fractional": [["N", 0.193, 0.4277, 0.5423], ["O", 0.8476, 0.8215, 0.9867], ["Zn", 0.3215, 0.409, 0.6269], ["Zn", 0.6631, 0.9985, 0.3774], ["O", 0.0868, 0.4859, 0.1627], ["Zn", 0.582, 0.4172, 0.6087], ["O", 0.4997, 0.8012, 0.1244], ["O", 0.3713, 0.0838, 0.6205], ["O", 0.0319, 0.1843, 0.9679], ["O", 0.9361, 0.2267, 0.2271], ["Zn", 0.6916, 0.405, 0.3643], ["O", 0.1881, 0.1093, 0.8061], ["O", 0.4796, 0.0025, 0.0178], ["Zn", 0.2809, 0.0022, 0.7294], ["Zn", 0.1336, 0.5559, 0.8344], ["Zn", 0.4839, 0.0028, 0.5296], ["Zn", 0.6229, 0.5612, 0.8904], ["O", 0.5656, 0.5041, 0.7538], ["Zn", 0.1227, 0.7419, 0.3245], ["N", 0.2253, 0.6501, 0.2311], ["Zn", 0.8625, 0.1814, 0.3664], ["Zn", 0.4445, 0.1638, 0.3777], ["O", 0.5294, 0.1482, 0.8341], ["Zn", 0.512, 0.6163, 0.6525], ["N", 0.7159, 0.7109, 0.1695], ["Zn", 0.4182, 0.4415, 0.8088], ["Zn", 0.0498, 0.0609, 0.8569], ["N", 0.5702, 0.101, 0.4487], ["Zn", 0.8403, 0.3856, 0.5256], ["O", 0.4325, 0.7118, 0.7551], ["Zn", 0.8271, 0.2308, 0.7073], ["Zn", 0.4667, 0.854, 0.6993], ["O", 0.6832, 0.9943, 0.9418], ["N", 0.3368, 0.4445, 0.1123], ["Zn", 0.2346, 0.065, 0.5308], ["O", 0.8238, 0.8875, 0.7755], ["Ta", 0.2314, 0.4812, 0.2275], ["O", 0.4471, 0.4968, 0.5653], ["O", 0.6693, 0.7074, 0.8808], ["Zn", 0.9891, 0.8816, 0.0845], ["N", 0.2937, 0.5427, 0.8594], ["Zn", 0.3959, 0.2462, 0.8942], ["Zn", 0.4426, 0.2219, 0.6273], ["O", 0.7051, 0.4745, 0.5251], ["Zn", 0.7982, 0.9888, 0.1945], ["O", 0.644, 0.7088, 0.6152], ["Zn", 0.2215, 0.2252, 0.7056], ["O", 0.2847, 0.0791, 0.3795], ["N", 0.3509, 0.3077, 0.7427], ["Zn", 0.8237, 0.9998, 0.6786], ["Zn", 0.6862, 0.1729, 0.5317], ["Zn", 0.969, 0.9798, 0.3501], ["Zn", 0.5735, 0.767, 0.4742], ["Zn", 0.3096, 0.284, 0.1679], ["Zn", 0.2284, 0.5674, 0.4888], ["O", 0.8171, 0.0365, 0.3437], ["Zn", 0.2241, 0.2981, 0.4464], ["N", 0.9637, 0.677, 0.3153], ["Zn", 0.9879, 0.1787, 0.5571], ["Zn", 0.5395, 0.5585, 0.2945], ["Ta", 0.3754, 0.6682, 0.8911], ["N", 0.2206, 0.7145, 0.4614], ["Ta", 0.0406, 0.4463, 0.592], ["O", 0.8634, 0.0381, 0.0581], ["O", 0.0598, 0.5472, 0.7002], ["Zn", 0.1825, 0.1938, 0.9642], ["O", 0.4341, 0.1879, 0.2227], ["O", 0.9007, 0.5784, 0.0534], ["N", 0.1125, 0.902, 0.362], ["Zn", 0.613, 0.2899, 0.8045], ["Zn", 0.1355, 0.8122, 0.9204], ["Zn", 0.6155, 0.0712, 0.0936], ["Ta", 0.8356, 0.96, 0.92], ["O", 0.8907, 0.0828, 0.8374], ["N", 0.7924, 0.4679, 0.2565], ["Zn", 0.6955, 0.7866, 0.7522], ["Zn", 0.3462, 0.6822, 0.3311], ["O", 0.5961, 0.2701, 0.6453], ["Zn", 0.971, 0.6846, 0.7135], ["O", 0.6402, 0.9594, 0.1986], ["Zn", 0.9796, 0.1358, 0.1076], ["Zn", 0.7051, 0.7427, 0.0194], ["Zn", 0.2261, 0.7134, 0.0981], ["Zn", 0.1086, 0.8379, 0.5232], ["O", 0.9779, 0.7674, 0.5854], ["N", 0.4617, 0.8551, 0.5474], ["O", 0.5066, 0.3611, 0.9149], ["O", 0.644, 0.2223, 0.0944], ["Zn", 0.9079, 0.5257, 0.3348], ["Zn", 0.3198, 0.8086, 0.5271], ["Ta", 0.5332, 0.0063, 0.8665], ["Zn", 0.244, 0.4486, 0.9874], ["O", 0.0286, 0.9301, 0.9359], ["N", 0.9538, 0.5098, 0.4837], ["O", 0.917, 0.8903, 0.2191], ["Zn", 0.7078, 0.3365, 0.0009], ["Zn", 0.9873, 0.4448, 0.031], ["Zn", 0.5561, 0.2929, 0.2027], ["O", 0.2082, 0.9286, 0.6056], ["Ta", 0.5995, 0.797, 0.2331], ["O", 0.0515, 0.6987, 0.8469], ["Zn", 0.4319, 0.413, 0.4164], ["N", 0.5459, 0.4106, 0.3025], ["O", 0.0152, 0.1348, 0.4056], ["Zn", 0.8952, 0.2411, 0.9145], ["Zn", 0.0121, 0.6273, 0.1679], ["O", 0.1089, 0.0848, 0.197], ["O", 0.7659, 0.2832, 0.4328], ["N", 0.7736, 0.3146, 0.8345], ["N", 0.3158, 0.2081, 0.0247], ["O", 0.8371, 0.5854, 0.7328], ["Zn", 0.3845, 0.8701, 0.0553], ["N", 0.8289, 0.1204, 0.5973], ["Zn", 0.7538, 0.5528, 0.1337], ["O", 0.479, 0.6091, 0.9768], ["O", 0.3843, 0.279, 0.4802], ["Zn", 0.942, 0.6917, 0.9617], ["Zn", 0.3735, 0.0915, 0.1055], ["N", 0.2029, 0.3296, 0.2891], ["N", 0.9449, 0.3275, 0.6348], ["O", 0.6042, 0.9207, 0.7563], ["Zn", 0.8563, 0.3471, 0.193], ["Zn", 0.8232, 0.4484, 0.7826], ["Zn", 0.9647, 0.669, 0.4723], ["N", 0.5076, 0.6999, 0.3331], ["O", 0.1532, 0.1946, 0.5709], ["O", 0.3195, 0.5115, 0.3574], ["O", 0.6522, 0.4834, 0.0281], ["O", 0.6752, 0.8425, 0.3704], ["O", 0.0662, 0.7452, 0.0703], ["O", 0.8688, 0.3391, 0.0373], ["N", 0.2854, 0.7783, 0.9685], ["Zn", 0.8426, 0.7571, 0.2598], ["O", 0.1034, 0.4329, 0.9269], ["Zn", 0.7476, 0.594, 0.6103], ["Zn", 0.4872, 0.461, 0.0464], ["Ta", 0.2011, 0.0017, 0.2804], ["O", 0.3957, 0.9485, 0.8198], ["Zn", 0.0825, 0.2304, 0.2928], ["O", 0.3034, 0.9537, 0.1727]]}, "run_times": ["r²SCAN and HSE06 on the channel's crystal in our DFT code (4 atoms): 11 s on 16 vCPUs (Intel Xeon).", "melt, quench and vibrations of the glass with PET-MAD, 6 runs (140 atoms): 3,930 to 4,071 s each on 4 vCPUs (AMD EPYC).", "r²SCAN relaxation of the glass in our DFT code, 6 runs (140 atoms): 336 to 2,081 s each on 16 vCPUs (AMD EPYC, Intel Xeon).", "levels of the glass in our DFT code, once with HSE06 and twice with dielectric-dependent PBE0, 6 runs (140 atoms): 704 to 1,153 s each on 16 vCPUs (AMD EPYC).", "melt and quench of the insulator on the channel with PET-MAD, 10 runs (316 atoms): 930 to 1,971 s each on 16 vCPUs (AMD EPYC, Intel Xeon).", "r²SCAN relaxation of the stack in our DFT code, 10 runs (406 atoms): 478 to 844 s each on 16 vCPUs (AMD EPYC, Intel Xeon)."]}